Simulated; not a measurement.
{"formula": "RbSi", "space_group": "I4_1/acd", "property": "spin–orbit splittings at the band edges", "method": {"name": "r²SCAN with spin–orbit coupling", "program": "dft", "known_error": "In our tests on 11 semiconductors with no atom heavier than tellurium, r²SCAN's split-off energies were typically 5% under the measured ones (in Carrier and Wei, arXiv:cond-mat/0403409), while its gaps are usually too narrow, and its spin splittings have had only one test against measurement (Sakano et al., arXiv:1205.3005)."}, "notes": ["The bands, and so the gap, were made self-consistent with spin–orbit coupling, with no atom moved.", "The crystal has an inversion, which with time reversal keeps every level twofold, so no band's spins are split.", "Coordinates of k are in the reciprocal axes of the conventional cell.", "The remaining notes are on the crystal's structure and ground state.", "A real form can lie above another if it is made at high pressure or temperature. DFT can also misrank two forms, as r²SCAN puts rutile above anatase, and hcp Co above bcc.", "The gap in r²SCAN is typically 20 to 30% too narrow, by our tests."], "caution": "The crystal's structure or ground state is in some doubt; see the notes after the results.", "structure": {"origin_choice": 2, "cell": {"a": 10.97, "c": 17.865}, "sites": [["Rb", "16e", 0.1436, 0, 0.25], ["Rb", "16f", 0.1208, 0.3708, 0.125], ["Si", "32g", 0.0592, 0.1566, 0.4225]], "relaxed_in": "r²SCAN", "starting_structure": "a calculated one from the Materials Project"}, "values": {"r²SCAN_gap_without_the_coupling_eV": 1.5, "r²SCAN_gap_with_the_coupling_eV": 1.5, "valence_top_at": "Γ", "conduction_bottom_at": "near k = (0.48, 0.48, 0)", "valence_spin_splitting_meV": 0, "valence_spin_splitting_coefficient_α_eV_Å": 0, "conduction_spin_splitting_meV": 0, "conduction_spin_splitting_coefficient_α_eV_Å": 0}, "ground_state": {"method": "r²SCAN", "program": "dft", "energy_above_hull_meV_per_atom": 13, "magnetic_order": "none"}, "notes_on_the_results": {"notes": ["Without the coupling, neither edge is a threefold level that lies clear of the other bands, so no split-off energy is given.", "The remaining notes are on the crystal's structure and ground state.", "The crystal lies 13 meV per atom above another structure of this formula, a measured one (COD 8102922) in space group P-43n."]}, "run_times": {"this_property": ["r²SCAN+SOC single point with band energies (32 atoms, 16 k-points, with a search for the band edges over many further k-points): 34 s on 16 vCPUs (AMD EPYC)."]}}